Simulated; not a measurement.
{"formula": "NbRhGe", "space_group": "F-43m", "property": "point defect", "of": {"defect": "As on Ge's site"}, "method": {"name": "r²SCAN supercell at one k-point, searched from several starting structures in PBEsol, corrected for its size, and set against HSE06's band edges", "program": "VASP 6.6.1, with our DFT code for the band edges and the permittivity, and pydefect 0.10.1 for the correction"}, "notes": ["Charges from +1 to −1 were calculated, in a supercell of 48 atoms whose images lie 10.3 Å apart. There, at one mean-value k-point, away from Γ, VASP relaxed ten defect structures with PBEsol, and then, with r²SCAN, the best at each charge that the defect held. A relaxation stops, often at its first step in the second functional, once it is predicted to gain under 4 meV more in the first or 8 meV in the second, and that gain is counted. One that runs out of steps may have up to 50 meV left. The size correction (after Kumagai and Oba) uses a static permittivity of 29.", "Only the nearest neighbours are listed, so longer bonds may be left out.", "The remaining notes are on the crystal's structure and ground state.", "In an intermetallic compound, boride, carbide or silicide of a transition metal, the gap in r²SCAN can be too wide as well as too narrow."], "caution": "Some of these results are doubtful; see the notes after them.", "structure": {"cell": {"a": 5.94}, "sites": [["Nb", "4a", 0, 0, 0], ["Rh", "4c", 0.25, 0.25, 0.25], ["Ge", "4b", 0.5, 0.5, 0.5]], "relaxed_in": "r²SCAN", "starting_structure": "a guess, made by putting other elements into a known structure and scaling its cell"}, "values": {"host_band_gap_eV": 1.34, "stable_charges": [1, 0], "further_charges_may_be_stable": true, "transition_levels": [{"charges": "+1/0", "above_valence_band_eV": 1.34, "below_conduction_band_eV": 0.0, "kind": "shallow donor"}], "formation_energy_with_fermi_level_at_valence_band_top_eV": {"+1": -0.89, "0": 0.45}, "formation_energy_with_fermi_level_in_mid_gap_eV": -0.22, "growth_for_these_energies": {"favours_the_defect": "most", "chemical_potentials_from_elements_at_0_K_eV": {"As": -0.75, "Ge": -0.66}, "in_equilibrium_with": ["solid NbRh₃ from the Materials Project", "solid NbAs from the Materials Project", "solid Rh₂GeAs from OQMD"]}}, "ground_state": {"method": "r²SCAN", "program": "our DFT code", "energy_above_hull_meV_per_atom": 7, "magnetic_order": "none"}, "notes_on_the_results": {"notes": ["Aligned by the mean electrostatic potential, HSE06's valence-band top lies 0.30 eV below r²SCAN's, and its conduction-band bottom 0.17 eV above r²SCAN's, whose gap is 0.87 eV with the supercell's settings. Unless it is said below, a deep level stays put while those edges move, so its depth changes by that edge's shift.", "The level (+1/0) is shallow: no deeper state of its electron was found by a search that began in PBEsol, and a hydrogen-like model with a calculated band mass of 0.24 free-electron masses binds it by under 0.01 eV.", "At a charge of +1, it has 4 Rh at 2.55 Å and 6 Nb at 2.99 Å, where Ge had 4 Rh at 2.57 Å and 6 Nb at 2.97 Å.", "This method can miss carriers that trap themselves on low-spin Co in its oxides, so it may miss one on Rh here, and a shallow level may in truth be deep. At a charge of −1 the extra electrons spread widely from each of the search's usual starting structures that settled in PBEsol, whose conduction band lies too low. So four distorted starting structures were relaxed again at a k-point where that band lies 0.58 eV higher. None gave a settled structure with those electrons localised in the gap. A DX centre isn't ruled out.", "With the Fermi level less than 0.89 eV above the valence-band top its energy is below zero, so it would form until it had pushed the Fermi level back.", "The remaining notes are on the crystal's structure and ground state.", "The crystal lies 7 meV per atom above another structure of this formula, one from the Materials Project in space group Pnma."], "on_the_method": {"known_error": "Twenty donors' levels were 0.15 eV from measured ones on average, but the seven deeper than 0.1 eV were 0.4 off and the worst 1.4; formation energies were 0.5 eV off for Schottky and Frenkel pairs, nearly all in halides, and a like calculation of neutral oxygen vacancies was 0.8 eV off."}}, "run_times": {"this_property": ["Our DFT code, r²SCAN single point (3 atoms, 6×6×6 k-mesh): 5 s on 4 vCPUs (Intel Xeon).", "Our DFT code, HSE06 single point with band energies (3 atoms, 7×7×7 k-mesh, bands at 3 k-points): 23 s on 16 vCPUs (Intel Xeon).", "Our DFT code, r²SCAN single point with band energies (3 atoms, 7×7×7 k-mesh, bands at 4 k-points): 6 s on 4 vCPUs (Intel Xeon).", "Our DFT code, r²SCAN DFPT Γ-point phonons, permittivity and Born charges with their ground state (3 atoms, 432 k-points, 1,024-point k-mesh for the density and further k-points of its own for the field's response): 32 s on 4 vCPUs (Intel Xeon).", "pydefect, finite-size charge corrections, 9 runs: 2 s each on 4 vCPUs (AMD EPYC), summing to 18 s.", "Its runs, timed or not, include those on the perfect crystal, and any on an element, but not those behind its hull of competing phases."]}}